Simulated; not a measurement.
{"title": "PH₃(g) → PH₂* + H*, at an atom of a step's edge and the lower terrace's nearest (bare C and bare Si) on otherwise H-covered 4H-SiC(0001) with bilayer steps", "sort": "dissociative adsorption", "process": "epitaxy on 4H-SiC from the vapour, or its doping, pretreatment or contamination", "equation": "PH₃(g) → PH₂* + H*", "surface": "H-covered 4H-SiC(0001) with bilayer steps: the face that ends in Si, with a strip of the top bilayer, four zigzag chains wide, that runs along ⟨11-20⟩ and repeats every eight. The slab is two atomic layers thinner between the strips. The site is at the edge that ends in atoms with one dangling bond each. At the other edge, a top atom of Si is bonded to the lower terrace, and one of C bears two H. The terraces are far narrower than an off-axis wafer's, and only one of the polytype's two sorts of bilayer is on top. Each dangling bond bears H, except at the reacting site. The site is an atom of a step's edge and the lower terrace's nearest (C and Si), which are bare. What it costs to uncover a site isn't counted. In the equation, * marks a group on the surface.", "molecules": ["phosphine"], "series": [{"series": "dissociative adsorption, as the reaction changes (crystal: 4H-SiC; face: (0001) with bilayer steps; cover of the other sites: H; at an atom of a step's edge and the lower terrace's nearest (bare C and bare Si))", "what_changes": "the reaction", "here": "PH₃(g) → PH₂* + H*"}, {"series": "dissociative adsorption, as the site changes (reaction: PH₃(g) → PH₂* + H*; crystal: 4H-SiC; face: (0001) with bilayer steps; cover of the other sites: H)", "what_changes": "the site", "here": "at an atom of a step's edge and the lower terrace's nearest (bare C and bare Si)"}, {"series": "dissociative adsorption, as the face changes (reaction: PH₃(g) → PH₂* + H*; crystal: 4H-SiC; cover of the other sites: H; site: an atom of a step's edge and the lower terrace's nearest)", "what_changes": "the face", "here": "(0001) with bilayer steps, at an atom of a step's edge and the lower terrace's nearest (bare C and bare Si)"}], "method": {"slab": "The slab has 6 atomic layers, and was built at the bulk's r²SCAN+rVV10 lattice constants. Its lowest two layers are held, as is the underside's ending of H. The top's reconstruction and cover were chosen, and weren't tested against others. For this record DFT relaxed all but the 96 held atoms of the slab's 222 (Si₈₀C₈₀H₆₂), in a periodic cell of 12.30 by 21.30 Å at 90° (2.62 nm²) that is 22.5 Å high.", "dft": "Plane-wave PAW DFT in our DFT code, with a cutoff of 510 eV (around which the plane waves fade out), the single k-point (0.25, 0.25), Gaussian smearing of 0.02 eV and a dipole correction. Each gas is one molecule in a box, at the same cutoff. Structures were converged on r²SCAN+rVV10's own forces, to 0.03 eV/Å unless a doubt says otherwise, by our optimiser, in which a learned potential only chooses the next point. Each energy is then a single point with a search for lower electronic states, magnetic ones included. The values in HSE06-D3(BJ), rev-vdW-DF2 and RPBE are such single points on r²SCAN+rVV10's structures, and not those methods' own minima or saddles. RPBE has no dispersion term, so can put a state that dispersion binds, as it does a large adsorbed molecule, far too high.", "search": "Paths were searched with the potential PET-MAD (PET-MAD-S 1.6, learned from r²SCAN without spin), with D3(BJ) added. From 2 choices of reacting atoms it relaxed 100 poses with the bonds half made, tried to climb from 10 of them to saddles, and drove the bonds from 10 other starts, and found 17 paths, repeats included. The choices were of these sorts: PH₂ goes to the C atom and H to the Si atom; PH₂ goes to the Si atom and H to the C atom. DFT puts this surface lowest with opposed spins on its two bare atoms, but the potential knows no spin and searched on the closed shell's structure, so a radical's route could have been missed. 4 of the lowest paths were then tried in DFT. The record gives one that runs downhill from the gas if there is one, and otherwise the lowest, preferring those without side reactions. Each saddle has a negative curvature in DFT, and was followed down on both sides. A lower path, or another reaction altogether, may exist. Any barrier between the gas and the path's start wasn't searched for in DFT.", "zero_point_terms": "They are harmonic, from the vibrations of 14 atoms at and around the reacting bonds, with all the others held. Each is for r²SCAN+rVV10's own states, and needn't suit a method whose value is between others."}, "known_errors": ["This sort of step missed our check against measurements. Against 3 measured activation energies of hydrides' and HCl's sticking on Si(001) and Ge(001), with zero-point terms added and the lowest of our mechanisms for each, r²SCAN+rVV10 was off by 0.33 eV on average (98% of their mean size), and too low in each. On the same structures the error was 0.26 eV (77%) in HSE06-D3(BJ), 0.21 eV (62%) in rev-vdW-DF2, 0.19 eV (57%) in RPBE. An apparent activation energy of sticking is only a rough measure of the saddle's energy from the gas.", "In 94 random steps of this kind, a second search with two to four times the tries found a path more than 0.1 eV lower, or one with no barrier, in 6, where barriers averaged 1.0 eV. Six slower ones hadn't ended, and neither search can find a mechanism that wasn't among its routes.", "On our structures, mostly of non-metals, VASP's single points repeated 133 of r²SCAN+rVV10's barriers to 0.008 eV on average (1% of their mean size), and 159 reaction energies to 0.012 eV (1%). A finer k-mesh moved such values by under 0.01 eV on average (under 1%), and by 0.17 eV at most.", "Energies are electronic ones, extrapolated to no smearing, with no zero-point, thermal or entropy terms and no spin–orbit coupling. They hold for this slab and coverage, and the slab's size wasn't varied for this case."], "reacting_bonds": {"site_and_mechanism": "PH₂ goes to the Si atom and H to the C atom", "bonds_to_form": ["P223–Si50", "H224–C30"], "bonds_to_break": ["P223–H224"]}, "outcome": "One saddle was found on the path.", "values": [{"quantity": "barrier", "definition": "The energy of the saddle less that of the path's start.", "eV": {"r²SCAN+rVV10": 0.11, "HSE06-D3(BJ)": 0.1, "rev-vdW-DF2": 0.11, "RPBE": 0.12}, "agreement": "The slab's 3 methods with dispersion span 0.01 eV, or 9% of r²SCAN+rVV10's value.", "zero_point_term_to_add_eV": {"r²SCAN+rVV10": -0.04}}, {"quantity": "saddle's energy from the gas", "definition": "The energy of the saddle less that of the reactants apart. It's negative where the saddle lies below the gas's level.", "eV": {"r²SCAN+rVV10": -1.33, "HSE06-D3(BJ)": -1.72, "rev-vdW-DF2": -1.36, "RPBE": -0.6}, "agreement": "The slab's 3 methods with dispersion agree on the sign, and span 0.39 eV, or 29% of r²SCAN+rVV10's value. RPBE, without dispersion, has the same sign as r²SCAN+rVV10.", "zero_point_term_to_add_eV": {"r²SCAN+rVV10": 0.09}}, {"quantity": "reverse barrier", "definition": "The energy of the saddle less that of the path's end.", "eV": {"r²SCAN+rVV10": 2.2, "HSE06-D3(BJ)": 2.24, "rev-vdW-DF2": 2.14, "RPBE": 2.11}, "agreement": "The slab's 3 methods with dispersion span 0.10 eV, or 5% of r²SCAN+rVV10's value.", "zero_point_term_to_add_eV": {"r²SCAN+rVV10": -0.08}}, {"quantity": "adsorption energy", "definition": "The energy of the path's start less that of the reactants apart. It's negative where the gas binds. In that state Si50–P223 formed already, though none of the step's bonds has parted. Only places near the reacting sites were searched.", "eV": {"r²SCAN+rVV10": -1.44, "HSE06-D3(BJ)": -1.82, "rev-vdW-DF2": -1.47, "RPBE": -0.71}, "agreement": "The slab's 3 methods with dispersion agree on the sign, and span 0.38 eV, or 26% of r²SCAN+rVV10's value. RPBE, without dispersion, has the same sign as r²SCAN+rVV10.", "zero_point_term_to_add_eV": {"r²SCAN+rVV10": 0.13}}, {"quantity": "reaction energy", "definition": "The energy of the path's end less that of the reactants apart. It's negative where the step releases energy. The product is the minimum in which this path ends, and may not be the lowest.", "eV": {"r²SCAN+rVV10": -3.53, "HSE06-D3(BJ)": -3.97, "rev-vdW-DF2": -3.5, "RPBE": -2.71}, "agreement": "The slab's 3 methods with dispersion agree on the sign, and span 0.47 eV, or 13% of r²SCAN+rVV10's value. RPBE, without dispersion, has the same sign as r²SCAN+rVV10.", "zero_point_term_to_add_eV": {"r²SCAN+rVV10": 0.17}}], "rate_constants": {"about": "log₁₀ of rates in s⁻¹ over one saddle at one site, by harmonic transition-state theory. Each takes its method's energies, and r²SCAN+rVV10's quantum vibrations of the atoms that the zero-point terms cover, with those under 50 cm⁻¹ raised to that. The spread is that of the methods with dispersion. It isn't the whole error, since tunnelling, other paths, anharmonic motion and the other atoms' entropy are left out. None is given where a barrier is too low for the theory, or from a molecule that the method binds by under 3kT. They haven't been checked against measurements, and aren't rates of growth or etching.", "tables": [{"of": "Backwards from the path's end over the saddle.", "rates": [{"celsius": 1100, "log10_per_second": {"r²SCAN+rVV10": 5.4, "HSE06-D3(BJ)": 5.3, "rev-vdW-DF2": 5.6, "RPBE": 5.7}, "spread_in_decades": 0.3}, {"celsius": 1350, "log10_per_second": {"r²SCAN+rVV10": 6.7, "HSE06-D3(BJ)": 6.5, "rev-vdW-DF2": 6.8, "RPBE": 6.9}, "spread_in_decades": 0.3}, {"celsius": 1600, "log10_per_second": {"r²SCAN+rVV10": 7.6, "HSE06-D3(BJ)": 7.4, "rev-vdW-DF2": 7.7, "RPBE": 7.8}, "spread_in_decades": 0.3}]}]}, "notes": ["In the potential, 5 of the 17 paths that were found reached the product with no saddle."], "states": {"about": "All of these are r²SCAN+rVV10's, unless a key names another method. An atom's number is its place in the cell, and a bonded neighbour is any atom within about 1.3 times the sum of the covalent radii, which at a saddle can be a mere contact. Energies count from the surface before the step, with any arriving gas far away. An imaginary wavenumber is from DFT's curvature along a direction that the optimiser's model gave, so its size is a lower limit. Stiff vibrations are the harmonic ones above 1300 cm⁻¹, of the atoms around the reacting bonds alone. Bader's charges are left out where their basins were doubtful, and on a slab with covalent bonds between like atoms, where their signs can mislead. Löwdin's are on another scale, and are too positive by the electrons that their orbitals miss, as their mean shows. Atoms' moments are Hirshfeld's. A slab's gap and edges are those of the whole thin slab at its k-points, surface states and underside included, so they aren't the material's own. Those points omit Γ, so they can overstate even the slab's gap, and serve only to compare states. Where a molecule has no bound empty level, its LUMO is a state of its box. The dipole is the whole cell's, and is positive where its positive end is on top.", "in_order": [{"state": "the surface before the step", "is": "a minimum", "stiff_vibrations_per_cm": [2176, 2184], "bonded_neighbours_Å": {"C30": "Si46 1.84, Si14 1.84, Si15 1.85", "Si50": "C82 1.88, C86 1.88, C85 1.88"}, "loewdin_charges_e": {"C30": -0.8, "Si50": 0.83, "mean of all atoms": 0.04}, "moments_muB": {"cell": 0.0, "C30": 0.57, "Si50": -0.55}, "gap_eV": {"r²SCAN+rVV10": 1.09, "HSE06-D3(BJ)": 1.58}, "band_edges_from_the_vacuum_eV": {"r²SCAN+rVV10": {"highest_filled": -5.36, "lowest_empty": -4.27}, "HSE06-D3(BJ)": {"highest_filled": -5.56, "lowest_empty": -3.98}}, "dipole_e_Å": -2.43}, {"state": "the arriving gas", "is": "a molecule of PH₃", "lengths_Å": {"P223–H224": 1.42}, "stiff_vibrations_per_cm": [2395, 2403, 2405], "bonded_neighbours_Å": {"P223": "H224 1.42, H225 1.42, H226 1.42", "H224": "P223 1.42"}, "loewdin_charges_e": {"P223": 0.06, "H224": 0.04, "mean of all atoms": 0.05}, "homo_lumo_gap_eV": {"r²SCAN+rVV10": 6.77, "HSE06-D3(BJ)": 6.92}}, {"state": "the path's start", "is": "a minimum", "energy_eV": -1.44, "lengths_Å": {"P223–Si50": 2.38, "H224–C30": 3.07, "P223–H224": 1.4}, "stiff_vibrations_per_cm": [2133, 2149, 2362, 2524, 2551], "bonded_neighbours_Å": {"C30": "Si46 1.81, Si14 1.82, Si15 1.83", "Si50": "C82 1.84, C86 1.86, C85 1.87, P223 2.38", "P223": "H225 1.39, H224 1.40, H226 1.42, Si50 2.38", "H224": "P223 1.40"}, "loewdin_charges_e": {"C30": -1.1, "Si50": 1.01, "P223": 0.43, "H224": 0.09, "mean of all atoms": 0.04}, "gap_eV": {"r²SCAN+rVV10": 2.61, "HSE06-D3(BJ)": 3.19}, "dipole_e_Å": -2.34}, {"state": "the saddle", "is": "a saddle", "energy_eV": -1.33, "lengths_Å": {"P223–Si50": 2.38, "H224–C30": 2.4, "P223–H224": 1.41}, "angles_deg": {"H224–P223–Si50": 110, "P223–H224–C30": 113}, "imaginary_wavenumber_per_cm": 362, "stiff_vibrations_per_cm": [2137, 2148, 2409, 2442, 2522], "bonded_neighbours_Å": {"C30": "Si46 1.81, Si14 1.82, Si15 1.82", "Si50": "C82 1.84, C86 1.86, C85 1.86, P223 2.38", "P223": "H225 1.40, H224 1.41, H226 1.41, Si50 2.38", "H224": "P223 1.41"}, "loewdin_charges_e": {"C30": -1.11, "Si50": 1.01, "P223": 0.41, "H224": 0.12, "mean of all atoms": 0.04}, "gap_eV": {"r²SCAN+rVV10": 2.52, "HSE06-D3(BJ)": 3.12}, "dipole_e_Å": -2.33}, {"state": "the path's end", "is": "a minimum", "energy_eV": -3.53, "lengths_Å": {"P223–Si50": 2.31, "H224–C30": 1.1, "P223–H224": 2.5}, "stiff_vibrations_per_cm": [2173, 2182, 2400, 2433, 3018], "bonded_neighbours_Å": {"C30": "H224 1.10, Si15 1.86, Si14 1.87, Si46 1.87", "Si50": "C85 1.89, C86 1.89, C82 1.90, P223 2.31", "P223": "H226 1.41, H225 1.42, Si50 2.31", "H224": "C30 1.10"}, "loewdin_charges_e": {"C30": -0.95, "Si50": 0.94, "P223": -0.07, "H224": 0.21, "mean of all atoms": 0.04}, "gap_eV": {"r²SCAN+rVV10": 3.37, "HSE06-D3(BJ)": 3.99}, "dipole_e_Å": -2.41}]}, "structures": {"about": "Positions in Å of the reacting groups and the atoms that hold them, with the vacuum along +z. The slab is periodic in its plane, so two bonded atoms may be printed a cell apart. The minima and saddles are r²SCAN+rVV10's.", "the path's start": "Si14 3.11 8.83 12.72; Si15 6.07 8.87 12.73; C30 4.57 9.72 12.11; Si46 4.61 9.74 10.30; Si50 3.10 12.39 10.14; C82 3.07 10.63 9.61; C85 1.55 13.32 9.63; C86 4.63 13.32 9.62; P223 3.38 12.48 12.51; H224 4.70 12.68 12.92; H225 2.80 11.61 13.43; H226 2.79 13.71 12.92", "the saddle": "Si14 3.12 8.82 12.73; Si15 6.08 8.84 12.74; C30 4.59 9.68 12.12; Si46 4.62 9.74 10.31; Si50 3.08 12.42 10.13; C82 3.07 10.64 9.62; C85 1.54 13.32 9.62; C86 4.62 13.33 9.61; P223 3.30 12.61 12.49; H224 4.45 11.94 12.94; H225 2.28 12.07 13.29; H226 3.28 13.95 12.93", "the path's end": "Si14 3.08 8.75 12.75; Si15 6.16 8.74 12.75; C30 4.63 9.60 12.12; Si46 4.62 9.74 10.25; Si50 3.07 12.45 10.25; C82 3.08 10.66 9.63; C85 1.53 13.33 9.60; C86 4.61 13.33 9.61; P223 3.15 12.61 12.55; H224 4.64 10.60 12.56; H225 1.75 12.74 12.72; H226 3.35 14.01 12.55"}, "run_times": ["relaxations with the learned potential PET-MAD and D3(BJ) (222 atoms): 46 s on 8 vCPUs (AMD EPYC).", "r²SCAN+rVV10 relaxation in our DFT code, with the learned potential PET-MAD choosing the steps, 5 runs (222 to 226 atoms): 60 to 700 s each on 16 vCPUs (AMD EPYC).", "r²SCAN+rVV10 single point in our DFT code, with a search for lower electronic states, 8 runs (222 to 226 atoms): 210 to 400 s each on 16 vCPUs (AMD EPYC, Intel Xeon).", "search for the step's paths with the learned potential PET-MAD and D3(BJ) (226 atoms): 1,947 s on 16 vCPUs (AMD EPYC).", "r²SCAN+rVV10 relaxation of a molecule in our DFT code, with the learned potential PET-MAD choosing the steps, 2 runs (4 atoms): 12 to 22 s each on 8 vCPUs (AMD EPYC).", "r²SCAN+rVV10 single point of a molecule in our DFT code, with a search for lower electronic states (4 atoms): 16 s on 8 vCPUs (AMD EPYC).", "r²SCAN+rVV10 search for saddles and their ends in our DFT code, with the learned potential PET-MAD choosing the steps (226 atoms): 5,753 s on 16 vCPUs (AMD EPYC).", "rev-vdW-DF2 single point of a molecule in our DFT code, with a search for lower electronic states (4 atoms): 9 s on 8 vCPUs (AMD EPYC).", "RPBE single point of a molecule in our DFT code, with a search for lower electronic states (4 atoms): 6 s on 8 vCPUs (AMD EPYC).", "HSE06-D3(BJ) single point of a molecule in our DFT code, with a search for lower electronic states (4 atoms): 10 s on 8 vCPUs (AMD EPYC).", "rev-vdW-DF2 single point in our DFT code, with a search for lower electronic states (222 atoms): 191 s on 16 vCPUs (AMD EPYC).", "RPBE single point in our DFT code, with a search for lower electronic states (222 atoms): 183 s on 16 vCPUs (AMD EPYC).", "HSE06-D3(BJ) single point in our DFT code, with a search for lower electronic states (222 atoms): 29 s on one H200.", "rev-vdW-DF2 single points on 3 structures in our DFT code, with a search for lower electronic states (226 atoms): 444 s on 16 vCPUs (AMD EPYC).", "RPBE single points on 3 structures in our DFT code, with a search for lower electronic states (226 atoms): 304 s on 16 vCPUs (AMD EPYC).", "HSE06-D3(BJ) single points on 3 structures in our DFT code, with a search for lower electronic states (226 atoms): 95 s on one H200.", "r²SCAN+rVV10 force constants by finite differences in our DFT code, 4 runs (222 to 226 atoms): 1,170 to 3,196 s each on 16 vCPUs (AMD EPYC).", "r²SCAN+rVV10 force constants by finite differences in our DFT code (4 atoms): 36 s on 8 vCPUs (AMD EPYC)."]}